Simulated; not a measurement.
{"formula": "BaMn(SeO4)2", "space_group": "R-3", "property": "relaxed structure and formation energy", "method": {"name": "r²SCAN+U (U = 1.7 eV on Mn)", "program": "dft", "known_error": "On oxides and halides with a U in our tests, it missed measured formation enthalpies by 0.03 eV per atom and volumes by 1% on average. Its competing phases and elements may have used any of our builds. Put on one zero, their energies agreed within 0.13 meV per atom in nine of ten, but about one magnetic run in fifty ended in another state."}, "notes": ["A learned potential took the relaxation's first steps, and DFT finished it. No distortion of lower symmetry was looked for, except any that an order of spins or orbitals brings, so the crystal may be unstable against one.", "The hull is built from a list of measured and predicted phases of these elements, in the same method. Most of those were relaxed by a learned potential and then loosely by DFT, which in a few left the potential's cell as it was.", "The energies of the metals with a U, and of O₂, F₂ and Cl₂, each have a shift that is fitted to measured formation enthalpies.", "A label such as O1 counts that element's sites, in the structure's order.", "The formation energy is relative to bcc Ba, Mn's fitted energy, trigonal Se and O₂'s fitted energy.", "Our list of phases has no other structure of this formula, so none was compared.", "In our tests on oxides of divalent Mn or Ni, the gap in r²SCAN with a U was mostly too narrow, by up to 1.8 eV.", "r²SCAN+U can choose the wrong magnetic order, or give one to a crystal that really has none."], "caution": "Some of these results are doubtful; see the notes after them.", "structure": {"cell": {"a": 5.106, "c": 22.674}, "sites": [["Ba", "3a", 0, 0, 0], ["Mn", "3b", 0, 0, 0.5], ["Se", "6c", 0, 0, 0.2447], ["O", "6c", 0, 0, 0.3176], ["O", "18f", 0.0025, 0.3107, 0.2239]], "relaxed_in": "r²SCAN+U (U = 1.7 eV on Mn)", "before_relaxation": {"source": "a calculated one from the Alexandria database", "space_group": "R-3", "cell": {"a": 5.184, "c": 23.306}, "sites": [["Ba", "3a", 0, 0, 0], ["Mn", "3b", 0, 0, 0.5], ["Se", "6c", 0, 0, 0.244], ["O", "6c", 0, 0, 0.3162], ["O", "18f", 0.0058, 0.3133, 0.2237]]}}, "values": {"formation_energy_eV_per_atom": -1.618, "energy_above_hull_meV_per_atom": 52, "band_gap_eV": 2.87, "gap_is_direct": false, "least_direct_gap_eV": 3.06, "density_g_per_cm3": 4.65, "volume_Å3_per_atom": 14.22, "magnetic_order": "ferromagnetic", "kind_of_order_is_decided_in_this_method": false, "net_moment_μB_per_formula_unit": 5.0, "dimensions_of_bonding": 3, "is_polar": false, "nearest_neighbours_Å": {"Se–O": 1.65, "Mn–O": 2.18, "Ba–O": 2.97}, "neighbours": {"Ba": "12 O (6 at 2.97 and 6 at 3.05 Å) [BaO₁₂ cuboctahedron]", "Mn": "6 O at 2.18 Å [MnO₆ octahedron]", "Se": "4 O at 1.65 Å [SeO₄ tetrahedron]", "O1": "1 Se at 1.65 Å and 3 Ba at 2.97 Å", "O2": "1 Se at 1.65 Å, 1 Mn at 2.18 Å (Se–O–Mn 127°) and 1 Ba at 3.05 Å"}, "lowest_mixture_of_other_formulas": [{"formula": "BaSeO4", "space_group": "Pnma", "share_of_atoms": 0.5, "formation_energy_eV_per_atom": -1.973, "structure_is_from": "the Materials Project"}, {"formula": "Mn(SeO3)2", "space_group": "P2_1/c", "share_of_atoms": 0.375, "formation_energy_eV_per_atom": -1.211, "structure_is_from": "the Materials Project"}, {"formula": "MnO2", "space_group": "P4_2/mnm", "share_of_atoms": 0.125, "formation_energy_eV_per_atom": -1.836, "structure_is_from": "the Materials Project"}], "energy_above_that_mixture_meV_per_atom": 52}, "notes_on_the_results": {"notes": ["The lowest orders that were compared lie within 1 meV per magnetic atom of each other, so in this method the crystal would order only below about 10 K, if at all, unless other pairs of spins couple more strongly.", "Through its 12 O, Ba shares edges with 6 Ba and 6 Se, and corners with 6 Mn. Through its 6 O, Mn shares corners with 6 Ba and 6 Se. Through its 4 O, Se shares edges with 3 Ba, and corners with 3 Mn.", "The relaxed crystal is itself among the listed phases, one from Alexandria.", "The magnetic order is undecided, since the lowest states are too close to rank with confidence.", "The gap depends on the order: in r²SCAN+U and on the same k-points, another state, with opposed spins and no net moment, has a gap that is 0.12 eV wider.", "Occupations of the d shells' natural orbitals, out of 1 for each spin, with U = 1.7 eV on Mn: Mn, majority 1.00 × 3, 0.98 × 2 and minority 0.08 × 2, 0.03, 0.02 × 2.", "The band gap is indirect, from the zone-boundary point k = (0.5, 0, 0.5) to Γ. Both edges of the gap belong to the majority spin. The least direct gap within one spin lies at Γ. Here k is in the reciprocal axes of the conventional cell."]}, "run_times": {"relaxation_and_ground_state": ["The learned potential PET-OMat, first guess at the structure, which DFT may not use (12 atoms): 14 s on 4 vCPUs (AMD EPYC).", "r²SCAN+U single point, 4 runs (12 atoms, spin-polarised): from 7 s (49 k-points) to 12 s (128 k-points, light settings) on 4 vCPUs (AMD EPYC), summing to 36 s.", "r²SCAN+U single point, 5 runs (spin-polarised): from 5 s (24 atoms, 49 k-points, light settings) to 12 s (24 atoms, 64 k-points, light settings) on 16 vCPUs (AMD EPYC), summing to 48 s.", "r²SCAN+U relaxation (12 atoms, 49 k-points, spin-polarised, 6 steps): 8 s on 16 vCPUs (AMD EPYC).", "r²SCAN+U single point with band energies, 2 runs (12 atoms, 256 k-points, spin-polarised): 6 s (bands at 25 k-points) and 11 s (bands at 68 k-points) on 16 vCPUs (AMD EPYC).", "Together these used 23 vCPU-minutes."]}}